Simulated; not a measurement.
{"formula": "KMnCl3", "space_group": "P4/mbm", "property": "relaxed structure and formation energy", "method": {"name": "r²SCAN+U (U = 1.7 eV on Mn)", "program": "dft", "known_error": "On oxides and halides with a U in our tests, it missed measured formation enthalpies by 0.03 eV per atom and volumes by 1% on average. Its competing phases and elements may have used any of our builds. Put on one zero, their energies agreed within 0.13 meV per atom in nine of ten, but about one magnetic run in fifty ended in another state."}, "notes": ["The hull is built from a list of measured and predicted phases of these elements, in the same method. Most of those were relaxed by a learned potential and then loosely by DFT, which in a few left the potential's cell as it was.", "The energies of the metals with a U, and of O₂, F₂ and Cl₂, each have a shift that is fitted to measured formation enthalpies.", "A label such as Cl1 counts that element's sites, in the structure's order.", "The formation energy is relative to bcc K, Mn's fitted energy and Cl₂'s fitted energy.", "Its gap is called direct or indirect in the zone of the magnetic cell, which is twice as large as the crystal's primitive cell and folds its bands.", "In our tests on five chlorides and bromides, the gap in r²SCAN with a U was up to 1.5 eV too narrow.", "r²SCAN+U can choose the wrong magnetic order, or give one to a crystal that really has none."], "caution": "Some of these results are doubtful; see the notes after them.", "structure": {"cell": {"a": 6.979, "c": 5.142}, "sites": [["K", "2c", 0, 0.5, 0.5], ["Mn", "2a", 0, 0, 0], ["Cl", "2b", 0, 0, 0.5], ["Cl", "4g", 0.1939, 0.6939, 0]], "relaxed_in": "r²SCAN+U (U = 1.7 eV on Mn)", "before_relaxation": {"source": "a calculated one from the Materials Cloud three-dimensional crystals database, as copied in the data set Massive Atomic Diversity", "space_group": "P4/mbm", "cell": {"a": 6.873, "c": 5.056}, "sites": [["K", "2c", 0, 0.5, 0.5], ["Mn", "2a", 0, 0, 0], ["Cl", "2b", 0, 0, 0.5], ["Cl", "4g", 0.1962, 0.6962, 0]]}}, "values": {"formation_energy_eV_per_atom": -1.899, "energy_above_hull_meV_per_atom": 10, "band_gap_eV": 4.61, "gap_is_direct": false, "least_direct_gap_eV": 4.66, "density_g_per_cm3": 2.66, "volume_Å3_per_atom": 25.04, "magnetic_order": "antiferromagnetic", "kind_of_order_is_decided_in_this_method": true, "net_moment_μB_per_formula_unit": 0.0, "dimensions_of_bonding": 3, "is_polar": false, "nearest_neighbours_Å": {"Mn–Cl": 2.53, "K–Cl": 3.2}, "neighbours": {"K": "8 Cl (4 at 3.20 and 4 at 3.49 Å) [distorted KCl₈ cube; 4 more Cl at 3.97 Å]", "Mn": "6 Cl (4 at 2.53 and 2 at 2.57 Å) [MnCl₆ octahedron]", "Cl1": "2 Mn at 2.57 Å (180° apart) and 4 K at 3.49 Å", "Cl2": "2 Mn at 2.53 Å (155° apart) and 2 K at 3.20 Å"}, "lowest_mixture_of_other_formulas": [{"formula": "K2Mn3Cl8", "space_group": "C2/m", "share_of_atoms": 0.78, "formation_energy_eV_per_atom": -1.837, "structure_is_from": "Alexandria"}, {"formula": "K4MnCl6", "space_group": "R-3c", "share_of_atoms": 0.22, "formation_energy_eV_per_atom": -2.09, "structure_is_by_analogy": true}], "energy_above_that_mixture_meV_per_atom": -7}, "measured": ["Measured on KMnCl3 (tetragonal perovskite): density 2.67 g/cm³ (flotation in toluene).", "Measured on KMnCl3 (phase not stated): formation enthalpy -223.4 kcal/mol (298 K, solution calorimetry).", "Measured on KMnCl3 (phase not stated): formation enthalpy -223.4 kcal/mol, or -1.938 eV/atom (298 K, solution calorimetry)."], "notes_on_the_results": {"notes": ["A learned potential took the relaxation's first steps, and DFT finished it. Its relaxation looked for no distortion of lower symmetry, except any that an order of spins or orbitals brings. A separate calculation of its harmonic phonons, in the same method, gave an imaginary mode. That may mean that the crystal would distort at 0 K, but in a metal or a magnet it can also be only an error of that calculation. These values are for the structure as given.", "Through its 6 Cl, Mn shares corners with 6 Mn (Mn–Cl–Mn 155 to 180°). That count leaves out K.", "The crystal lies 10 meV per atom above another structure of this formula, one from the Materials Project in space group Pnma. That structure has a formation energy of −1.909 eV per atom and 24.7 Å³ per atom, and is listed with 20 atoms in its primitive cell. On its own mesh of k-points, that structure's gap is 4.1 eV in r²SCAN+U (a full calculation may find another magnetic order, and a gap that differs by about 1 eV).", "Occupations of the d shells' natural orbitals, out of 1 for each spin, with U = 1.7 eV on Mn: Mn, majority 1.00 × 3, 0.99 × 2 and minority 0.10, 0.09, 0.03 × 3."]}, "run_times": {"relaxation_and_ground_state": ["r²SCAN+U single point, 13 runs (spin-polarised): from 7 s (10 atoms, 48 k-points, light settings) to 18 s (20 atoms, 32 k-points, light settings) on 4 vCPUs (AMD EPYC), summing to 2.4 min.", "r²SCAN+U single point (20 atoms, 72 k-points, spin-polarised): 12 s on 16 vCPUs (AMD EPYC).", "r²SCAN+U relaxation (10 atoms, 48 k-points, spin-polarised, 5 steps): 10 s on 4 vCPUs (AMD EPYC).", "r²SCAN+U single point with band energies, 2 runs (20 atoms, 72 k-points, spin-polarised): 12 s (bands at 35 k-points) and 15 s (bands at 30 k-points) on 16 vCPUs (AMD EPYC).", "Together these used 21 vCPU-minutes."]}}